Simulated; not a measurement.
{"film": "amorphous In–Ga oxide (In:Ga = 3:1)", "defect": "one H in an oxygen vacancy", "method": "Plane-wave PAW DFT in VASP 6.6.1, with the potentials In_d, Ga_d_GW, Zn, O and H, at 450 eV, in a periodic amorphous cell of about 72 metal atoms, made self-consistent at the one k-point (¼, ¼, ¼). Each run begins with a rough one in PBEsol, which in a charged cell gives a BRMIX warning, as it starts from neutral atoms. Every run is a single point at a structure that r²SCAN relaxed in our DFT code, in a cell that a learned potential had quenched. A defect's structure is a minimum from a search about one site. It needn't be the lowest there, nor its charge the stable one. The cell has one defect for about 100 O, and a uniform background cancels any charge. Its O are matched to the perfect film's by the least movement, which also names any vacant site, and a distance from the defect is from the nearest of that site and its H. r²SCAN and LAK are meta-GGAs, and HSE06 is a screened hybrid. A quadrupole coupling, as NMR sees it, is C_Q = eQV_zz/h, where V_zz is the largest principal value in size of the electric field gradient at the nucleus, with the atoms at rest and no spin. η is that tensor's asymmetry, from 0 to 1, and near 1 the sign of C_Q means little. Q is 2.85783 for ²H, −25.58 for ¹⁷O, 772 for ¹¹⁵In, 107 for ⁷¹Ga and 122 for ⁶⁷Zn, in mb (Pyykkö, Mol. Phys. 116, 1328, 2018), the last good to 8%. The cores are frozen, so their polarisation is left out. The atoms described are any H, any hydroxyl's O, the nearest metal to any H on metal and, where electrons are trapped, the nearby metal or pair of metals whose spheres gain most s electrons in r²SCAN. Beside an H, those must also match the metals that hold the electrons in our DFT code. If that leaves no O or no metal, the most changed one is added, which is that within 4 Å whose 1s level the defect moves most, up or down. In, Ga and Zn count as bonded to O within 2.65, 2.35 and 2.5 Å, and to H within 2.45, 2.2 and 2.25, and H to O within 1.3.", "film's_making": "The film is modelled by 8 cubic, periodic and stoichiometric cells of 180 atoms, with no surface and no hydrogen of their own. A learned potential cooled each from a melt, at 10 K/ps from 1,900 to 700 K, at no pressure. r²SCAN relaxed the cells to zero pressure, though a cube keeps a shear stress of about 1 GPa, and aged them: it put a vacancy (neutral, and +2) or a proton at each O, or a hydride beside each metal atom, relaxed, undid that and relaxed again, and kept any form that was over 0.04 eV lower with no O–O or metal–metal bond. A wider search can still find lower ones. A sputtered or ALD film isn't made so, and its structure may differ.", "known_errors": "Against PySCF's r²SCAN with all electrons in 11 small molecules, the gradients at In, Ga and Zn were on average 10 to 12% too small with the usual potentials, and 2 to 4% with semicore ones, which free the next s and p shells. With either they were about 4% too small at O, and 3% too large at H. In four cells of amorphous InGaZnO₄, semicore potentials raised In's by 10%, Ga's by 9% and Zn's by 4%. No value here is corrected for that. In five defects' cells with the usual potentials, a cutoff of 600 eV or four k-points moved an element's in r²SCAN by under 1% on average. No larger cell was tried, and no second code has repeated a film.", "lab_check": "Against seven measured couplings of Zn, Ga and O in crystalline oxides and hydroxides, r²SCAN's median miss was 20%, which misses our bar of 15%, LAK's 20% and HSE06's 18%. r²SCAN's were 20 to 26% too small at three Ga, 43% at the one Zn, and up to 17% too large at three O. With semicore potentials, which we tried afterwards, its median miss was 18%. We found none at In or H, or in a film.", "series": "Quadrupole couplings: single H atoms in oxygen vacancies in amorphous In–Ga oxide (In:Ga = 3:1)", "cell": {"name": "cell 1, site 87", "atoms_with_no_defect": "In54 Ga18 O108", "side_Å": 13.27, "film's_density_g/cm³": 6.51}, "charge": "−1", "hydrogen_is": "H on metal", "metals_about_the_vacant_site_in_the_perfect_film": "In3Ga", "atoms_within_4_Å_of_the_defect_or_described_below,_by_their_numbers_in_this_cell,_xyz_in_Å": "the vacant site: -0.36 -0.16 0.74; H 179: 0.00 0.00 0.00; Ga 68: 0.68 1.62 -0.08; In 2: -1.36 -1.42 -0.57; In 1: 1.11 -1.18 2.51; O 116: -2.87 -0.72 0.73; O 117: 0.51 -2.51 -0.92; In 11: -2.38 0.80 2.28; O 106: -0.78 -0.51 3.41; O 163: -1.80 0.06 -2.10; O 86: 2.51 1.31 -0.66; O 144: -2.30 2.10 0.61; O 139: -0.07 2.55 -1.62; O 85: 1.45 0.79 2.98; In 49: 1.44 -1.39 -2.35; O 136: 0.30 -2.99 1.82; O 174: 1.33 0.51 -3.07; O 137: 2.78 -1.60 1.09; O 167: -1.04 2.19 3.30; In 34: -0.64 1.39 -3.30; In 38: 0.63 3.03 2.31; O 152: -2.29 -3.33 -0.08; Ga 67: 0.04 0.95 4.53", "about_this_form": ["In r²SCAN this form's highest filled level lies over the conduction edge or within 0.3 eV of it, so in a larger cell the band may take its electrons.", "Its H is bonded as at charge +1, and metals nearby trap the two further electrons. Except in Ga-rich films with no In, such forms nearly always lie over their site's form at +1 in HSE06, even with the Fermi level at the conduction edge."], "nuclei": [{"nucleus": "²H of atom 179", "is": "an H on metal", "neighbours_(and_how_many_O_each_metal_has)": "Ga at 1.76 Å (2 O), In at 2.05 Å (5 O); nearest O at 2.72 and 2.77 Å", "C_Q_MHz": {"r²SCAN": 0.052, "LAK": 0.055, "HSE06": 0.055}, "η": {"r²SCAN": 0.11, "LAK": 0.11, "HSE06": 0.11}}, {"nucleus": "¹⁷O of atom 144", "is": "the most changed O within 4 Å", "neighbours_(and_how_many_O_each_metal_has)": "In at 2.09 Å (5 O), In at 2.11 Å (6 O), In at 2.20 Å (6 O)", "from_the_defect_Å": 2.98, "in_the_perfect_film": "Ga at 1.84 Å (4 O), In at 2.11 Å (6 O), In at 2.13 Å (5 O)", "moved_from_there_Å": 0.38, "in_the_perfect_film_in_r²SCAN": {"C_Q_MHz": 3.92, "η": 0.17}, "C_Q_MHz": {"r²SCAN": 5.67, "LAK": 5.25, "HSE06": 6.0}, "η": {"r²SCAN": 0.35, "LAK": 0.36, "HSE06": 0.35}}, {"nucleus": "⁷¹Ga of atom 68", "is": "a metal with a share of the trapped electrons", "neighbours": "O at 1.94 and 1.94 Å; H at 1.76 Å; nearest metal In at 2.77 Å", "from_the_defect_Å": 1.76, "in_the_perfect_film": "O at 1.83, 1.84, 1.85 and 1.87 Å; nearest metal In at 2.96 Å", "moved_from_there_Å": 1.74, "s_electrons_gained_in_r²SCAN": 0.17, "in_the_perfect_film_in_r²SCAN": {"C_Q_MHz": 23.6, "η": 0.8}, "C_Q_MHz": {"r²SCAN": -14.0, "LAK": -16.3, "HSE06": -15.8}, "η": {"r²SCAN": 0.19, "LAK": 0.17, "HSE06": 0.17}}, {"nucleus": "¹¹⁵In of atom 38", "is": "a metal with a share of the trapped electrons", "neighbours": "O at 2.12, 2.16, 2.17, 2.20 and 2.47 Å; nearest metal Ga at 2.77 Å", "from_the_defect_Å": 3.69, "in_the_perfect_film": "O at 2.09, 2.14, 2.16, 2.19, 2.26 and 2.39 Å; nearest metal In at 3.10 Å", "moved_from_there_Å": 0.28, "s_electrons_gained_in_r²SCAN": 0.05, "in_the_perfect_film_in_r²SCAN": {"C_Q_MHz": 297, "η": 0.31}, "C_Q_MHz": {"r²SCAN": 179, "LAK": 182, "HSE06": 189}, "η": {"r²SCAN": 0.64, "LAK": 0.62, "HSE06": 0.64}}], "other_atoms_within_4_Å": {"columns": "the atom (and its neighbours), its distance from the defect in Å, C_Q in MHz in the perfect film in r²SCAN, the same here in r²SCAN, LAK and HSE06, and η here in r²SCAN", "rows": ["In 2 (5 O and 1 H, was 6 O) 2.05 329 215 213 227 0.50", "In 1 (5 O, was 6 O) 2.52 -140 -283 -282 -302 0.79", "O 116 (In2Ga, was In2Ga2) 2.57 -2.28 5.47 5.15 5.70 0.41", "O 117 (In3) 2.72 5.10 5.50 5.19 5.78 0.31", "In 11 (6 O) 2.72 -292 297 294 311 0.68", "O 106 (In3Ga) 2.73 2.92 0.97 0.92 0.97 0.22", "O 163 (In2Ga, was InGa2) 2.77 -3.92 3.32 3.05 3.53 0.38", "O 86 (InGa2, was In2Ga) 2.91 5.21 4.11 3.76 4.31 0.51", "O 139 (In3Ga, was In2Ga) 3.02 4.75 -3.98 -3.75 -4.00 0.64", "O 85 (In3Ga, was In3) 3.04 5.18 -2.88 -2.68 -3.18 0.48", "In 49 (4 O) 3.08 -291 -232 -230 -250 0.47", "O 136 (In3, was In4) 3.11 -1.77 4.35 4.01 4.58 0.78", "O 174 (In2Ga) 3.39 5.37 5.80 5.45 5.99 0.17", "O 137 (In3, was In4) 3.39 3.94 4.66 4.32 4.91 0.66", "O 167 (In2Ga2) 3.54 2.22 -1.68 -1.58 1.78 0.98", "In 34 (5 O) 3.64 175 266 262 280 0.28", "O 152 (In2Ga, was In3Ga) 3.80 -3.27 -3.94 -3.80 -4.05 0.83", "Ga 67 (6 O, was 5 O) 3.97 -9.5 5.3 5.3 5.4 0.71"]}, "run_times": ["r²SCAN ground state, with core levels and field gradients, in VASP, 2 runs (180 atoms): 607 to 640 s each on 16 vCPUs (Intel Xeon).", "LAK ground state, with core levels and field gradients, in VASP (180 atoms): 792 s on 16 vCPUs (Intel Xeon).", "HSE06 ground state, with core levels and field gradients, in VASP (180 atoms): 3,082 s on 16 vCPUs (AMD EPYC)."]}